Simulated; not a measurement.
{"step": "Si2H6* → 2 SiH3*", "covered_by": "Cl*, 14 in the cell, or 8.8 a nm²", "face": "MnP-type RhSi(011)", "about": "Part of a network of reactions for the thermal atomic layer deposition of RhSi on itself. The slab was cut from the crystal at rev-vdW-DF2's lattice (a = 5.570, b = 3.107, c = 6.393 Å), and is 7.0 Å thick, with its lowest 50% of atoms held and Si outermost. In rev-vdW-DF2 it had the lowest surface energy of 38 endings of 9 low-index faces that aren't polar, each in its smallest cell, at chemical potentials midway between those of the film's equilibria with its two neighbouring solids. In rev-vdW-DF2's tests of this slab with Cl, CO and an adatom, a finer k-mesh than the energies' moved an energy of adsorption by up to 0.02 eV (1.2%), and more held layers by 0.05 eV (3.8%), where the percentages are of those energies' mean size. The film is taken to be this form of the crystal, though it may grow in another, or be amorphous.", "method": "Plane-wave PAW DFT in our DFT code. rev-vdW-DF2 made the structures and vibrations, from starts that learned potentials proposed, and r²SCAN+rVV10, optB88-vdW and RPBE are single points on those structures. optB88-vdW is close kin to rev-vdW-DF2, so their agreement shows little. RPBE has no dispersion, so it binds large fragments too weakly, to the slab and to each other. A star marks what is adsorbed. Energies are electronic, with no zero-point energy unless they say so. PET-MAD ran with D3 dispersion. The slab is Rh48Si48, with its lowest 48 atoms held, in a cell of 1.58 nm² by 27.5 Å, with a dipole correction. Its k-mesh is 2×2 shifted for structures and 2×2 shifted for energies, which are extrapolated from a Gaussian smearing of 0.2 eV. Each energy had a search for lower electronic states. rev-vdW-DF2's also tested for a magnet, and the other methods have spin only where it found one. In a bond or a structure the slab's atoms are marked (s) and the layer's (l), and z is from the slab's highest atom under the layer alone. Atoms count as bonded within 1.22 times the sum of their covalent radii plus 0.1 Å, and hollows of different stacking aren't told apart. Wavenumbers are with the slab held still, so by the reduced mass the stretch of a bond to one of its atoms is too low, by up to about half where that atom is much the lighter. The layer is held still too, so the stretch of a heavy atom's bond to one of its light atoms can be several times too low. The layer's copies are spectators, and whatever the equation names is added to them. Every structure has that same count, which stay whole on the slab but are arranged anew, and its energy is taken against the layer alone, as its own search arranged it, which needn't be the lowest way. What is added can squeeze the spectators into the rest of a small cell, which can cost more than on a wide face at this coverage. Only a metal atom that is added, bare or in a complex, may bond to spectators, and not if one of its ligands is their like. Any other bond to one counts as another species, and so as another step. Whether such a layer would form, or last at a process's temperature, isn't tested here. Each reactant and product is at its lowest found, in a cell of its own with the whole layer. But Si2H6* was sought by landing the free molecule, so a lower form may lie behind a barrier. A path may pass through such a form, and the values still count from the given one.", "the_layer_alone_in_rev-vdW-DF2": {"copies_by_their_bonds": {"Cl to 1 Si": 8, "Cl to 2 Rh": 6}}, "search": "The learned potential PET-MAD began 36 scans and 80 guesses with the bonds half made, tried tops in 144 further arrangements of the spectators, and refined the lowest.", "known_errors": ["Against 15 barriers of small molecules on Ru, Rh, Ir and NiAl, derived from measurements (three are those of functionals that match molecular beams, one of them RPBE), the mean absolute error was 0.41 eV (46% of the mean size) in rev-vdW-DF2, 0.50 (55%) in r²SCAN+rVV10, 0.35 (39%) in optB88-vdW and 0.16 (18%) in RPBE. On average rev-vdW-DF2 put the 7 from the gas 0.56 eV (77%) too low, the 5 splittings on the surface 0.29 eV (31%) too low and the 3 recombinations 0.28 eV (22%) too high. In rev-vdW-DF2, 29 differences between them of over 0.2 eV (0.87 on average) were 58% off, and 86% had the right sign. So rev-vdW-DF2 missed our pass mark (0.2 eV and 25%, with differences under 50% off and 85% right in sign). RPBE met it. Trends between faces are barely tested. No measured case had a halogen, a precursor or a large ligand, or was on Mo or a silicide.", "That check is of clean faces. Among spectators only two values were checked, water's binding among O on Ru and CO's barrier to burning among O on Rh (with 0.44 of a layer, against the measured 0.5), and the mean absolute error was 0.18 eV (20% of the mean size) in rev-vdW-DF2, 0.33 (37%) in r²SCAN+rVV10, 0.18 (21%) in optB88-vdW and 0.27 (30%) in RPBE. These are too few for a pass.", "A lower arrangement may exist. A fragment that is no step's reactant has seldom had such a start.", "Of 161 random states and tops on covered faces, a search twice as long from another seed found one lower by over 0.1 eV for 29 (18%), by 1.12 eV at most, and only a higher one for 25. It found one for 1 of the 2 that had none.", "In 14 random cases with no spin in the narrower cells, VASP's r²SCAN+rVV10 gave the saddles' heights over their two ends within 0.008 eV of this program's on average (1.0% of their mean size), and 0.04 eV at worst."], "outcome": "Its barrier is unknown, which doesn't show that the step is slow. At the top that was found, a spectator had reacted or been pushed off, or an atom of the slab had left its site. That may mean that the layer leaves it no room or reacts with it, or only that the search failed.", "reaction_energy_eV": {"covered": {"rev-vdW-DF2": -1.59, "r²SCAN+rVV10": -1.82, "optB88-vdW": -1.13, "RPBE": -0.18, "range": "1.64 eV, 139% of their mean size (0.69 eV without RPBE)", "signs": "agree"}}, "notes": ["Si2H6* is bound differently on the clean face (Si to 2 Rh and 1 Si (×2); H to 1 Rh (×2)), so the two faces' values are of unlike states."], "doubts": ["Some of these results are doubtful; see the notes after them."], "notes_on_the_results": {"doubts": ["In rev-vdW-DF2 1 of 6 starts of Si2H6* didn't stay as they were. The lowest of those became SiH2SiH2* + 2 H*, 1.03 eV above the given state, which may be short-lived.", "In rev-vdW-DF2 4 of 6 starts of Si2H6* on the clean face didn't stay as they were. The lowest of those became SiH3SiH2* + H*, 0.06 eV above the given state, which may be short-lived.", "In rev-vdW-DF2 1 of 5 starts of SiH3* on the clean face didn't stay as they were. The lowest of those became SiH2* + H*, 0.12 eV below the given state, which may be short-lived."]}, "run_times": ["a search for a fragment's layers with the learned potential PET-MAD (116 atoms): 2,883 s on 16 vCPUs (AMD EPYC).", "anneals by molecular dynamics, and relaxations with a learned potential, and not DFT (110 atoms): 41 s on one shared H100.", "relaxations with a learned potential, and not DFT (110 atoms): 1 s on one shared H100.", "rev-vdW-DF2 relaxation of a slab in our DFT code, 4 runs (110 atoms): 100 to 126 s each on 16 vCPUs (AMD EPYC).", "rev-vdW-DF2 single point on a slab in our DFT code, with a search for lower electronic states, 4 runs (110 to 118 atoms): 44 to 613 s each on 16 vCPUs (AMD EPYC, Intel Xeon).", "a search for a fragment's poses with the learned potential PET-MAD (104 atoms): 358 s on 16 vCPUs (AMD EPYC).", "a search for a step's saddles with the learned potential PET-MAD, 2 runs (104 to 118 atoms): 3,914 to 8,380 s each on 16 vCPUs (AMD EPYC, Intel Xeon).", "a search for a fragment's poses among spectators with the learned potential PET-MAD (118 atoms): 555 s on 16 vCPUs (AMD EPYC).", "rev-vdW-DF2 search for a saddle and its ends in our DFT code, with the learned potential PET-MAD choosing the steps (118 atoms): 12,099 s on 16 vCPUs (Intel Xeon).", "r²SCAN+rVV10 single point on a slab in our DFT code, with a search for lower electronic states, 2 runs (110 to 118 atoms): 233 to 350 s each on 16 vCPUs (Intel Xeon).", "optB88-vdW single point on a slab in our DFT code, with a search for lower electronic states, 2 runs (110 to 118 atoms): 77 to 144 s each on 16 vCPUs (Intel Xeon).", "RPBE single point on a slab in our DFT code, with a search for lower electronic states, 2 runs (110 to 118 atoms): 45 to 61 s each on 16 vCPUs (Intel Xeon).", "rev-vdW-DF2 force constants of an adsorbate by finite differences in our DFT code, 2 runs (118 atoms): 499 to 639 s each on 16 vCPUs (AMD EPYC, Intel Xeon)."]}